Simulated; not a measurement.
{"material": "amorphous SiO₂/largely crystalline HfO₂ with an oxide layer of 75% Sr and 25% Te", "family": "dipole layers between amorphous silica and largely crystalline hafnia", "design": {"dopant": "Te", "codopant": "Sr", "share": 75}, "added_cations_1e14_per_cm2": {"Sr": 5.44, "Te": 1.81}, "method": "Learned potentials made this structure. NEP89 quenched the two films, and PET-MAD relaxed them, and then, with every mass set to 25 u, melted the middle of the stack at 5000 K, held it at 3200 K for 4.5 ps, cooled it to 1400 K in 9 ps and then to 100 K, and relaxed it. r²SCAN at 500 eV (PAW, Γ point, dipole correction) then relaxed it for up to 12 steps, towards 0.12 eV/Å. Atoms tagged 0 stayed where the potentials put them, and those tagged 2 moved as one body. The undoped stacks' and crystalline oxides' values were calculated beforehand in the DFT code, with the same PAW files. A threshold shift is the vacuum step of a blank, which is the same stack with a layer of HfO₂, less this stack's.", "check_against_measurements": "This method missed its check: for six elements, differences between mean shifts were 0.32 V off, where 0.25 was allowed and predicting no change gives 0.44. That supports a large change's direction, and not its size. The other quantities are unchecked. Measured with Sr alone, in other stacks: the most negative of five caps of unknown dose (Kirsch et al., Applied Physics Letters, 2008), whose shifts were 0.25 to 0.6 V in size (Sivasubramani et al., VLSI Symposium 2007). No measured shift was compared for Te.", "limits": "There is no silicon channel, gate metal or fixed charge, and the layer was put at the interface by hand. The potentials have no explicit long-range electrostatics. PET-MAD's energies favour large dipoles more than r²SCAN's do, so it probably exaggerates differences between layers. The slab's free faces can set its gap. The melt's height is fixed by an assumed volume for each oxide, which the added thickness mostly repeats.", "note": "This is one small glass. Its step scatters from glass to glass by 0.6 to 1.2 V, depending on the layer, so only the mean of many is a prediction. A state's shares are as the DFT code divides it among the atoms, and another division would give other shares.", "zero_of_the_shifts": "The blank only adds HfO₂ to HfO₂, which should shift nothing, yet its vacuum step lies 0.26 ± 0.05 V from that of the stack with no layer, for an unknown cause. So the zero of these shifts is unsure by about that much, and those from the blank were mostly more negative than the measured ones.", "threshold_shift_of_all_cells_V": {"mean": -1.175, "standard_error": 0.09, "cells": 128, "mean_from_the_stack_with_no_layer": -0.911}, "r2SCAN": {"vacuum_step_hafnia_less_silica_eV": -1.825, "slab_gap_eV": 3.117, "highest_filled_state_shares": {"Si": 0.04, "O": 0.94, "Hf": 0.01, "Sr": 0.01, "Te": 0.0}, "lowest_empty_state_shares": {"Si": 0.0, "O": 0.44, "Hf": 0.07, "Sr": 0.07, "Te": 0.41}, "threshold_shift_V": 0.316, "largest_force_left_eV_per_angstrom": 0.616, "dopants": {"Sr": {"effective_coordination_number": 5.08, "oxygen_bond_angstrom": 2.538, "share_of_its_oxygens_on_Si": 0.5, "share_of_its_oxygens_on_Hf": 0.57}, "Te": {"effective_coordination_number": 3.09, "oxygen_bond_angstrom": 1.898, "share_of_its_oxygens_on_Si": 0.0, "share_of_its_oxygens_on_Hf": 0.67}}, "Si_O_Si_bridges": 43, "oxygens_on_one_Si": 10, "O_O_bonds": 0}, "structure_from_the_learned_potentials": {"cell_angstrom": [10.5, 10.5, 30.0], "elements": "Si O O O O O O Si O Si O O Si O Si Si O O O O O O O Si O Si Si Si O Si O O Si O Si O O O Si Si O O O O O O Si Si O O O O O O Si Si O O O O O Si Si O O O O Si O Si O Si O Hf Hf O Hf Hf Hf O O Hf Hf O O Hf Hf O Hf O O O O O O O Hf O Hf Hf O O O Hf O O O O O O Hf O O Hf O O O Hf O O O Hf O O O Hf O Hf O O O O O O O Hf Hf O Hf Hf O O O O O O Sr Sr O O Te O Sr Sr Sr Sr Te O O O O O", "tags": "000101010101000101100110101010011100000101101001111000110010110010111110122221212221221211212122211112212211221111111222222112211121212112212111111111111111111111", "positions_angstrom": [[4.192, 7.309, 6.577], [10.113, 2.678, 7.253], [5.676, 0.878, 5.455], [5.574, 3.13, 15.82], [7.445, 2.252, 6.96], [3.689, 7.556, 12.271], [2.158, 2.069, 6.731], [3.88, 9.044, 11.527], [2.629, 6.923, 6.349], [0.97, 2.058, 12.873], [1.363, 6.406, 8.677], [0.027, 10.345, 10.052], [7.486, 5.762, 8.911], [6.693, 7.176, 8.798], [5.198, 10.013, 6.274], [8.921, 0.21, 9.997], [8.448, 8.192, 6.71], [7.651, 5.372, 10.474], [8.451, 7.484, 11.814], [10.499, 6.681, 6.31], [5.989, 3.708, 5.587], [3.442, 2.956, 10.953], [0.117, 9.416, 12.544], [3.377, 1.341, 7.527], [8.709, 0.421, 14.194], [1.363, 6.176, 7.049], [5.75, 2.348, 14.433], [5.959, 2.256, 6.337], [2.448, 9.624, 11.08], [1.162, 3.162, 7.413], [6.44, 9.789, 7.295], [10.19, 5.521, 10.734], [0.825, 9.386, 11.102], [7.157, 2.582, 13.634], [8.837, 1.728, 7.557], [5.156, 6.067, 6.217], [8.263, 9.516, 9.113], [6.666, 4.734, 7.957], [5.213, 7.354, 9.415], [0.934, 6.371, 10.206], [4.788, 8.552, 5.67], [4.092, 4.988, 12.595], [4.763, 6.1, 10.348], [4.737, 2.256, 7.437], [8.271, 0.127, 11.451], [1.644, 3.34, 8.968], [6.424, 5.077, 6.363], [5.251, 9.799, 13.99], [5.649, 0.728, 14.732], [1.956, 3.432, 13.121], [2.189, 5.728, 11.007], [8.926, 6.031, 8.228], [8.643, 1.626, 9.165], [3.774, 10.405, 6.943], [3.483, 3.443, 12.511], [8.844, 5.898, 11.561], [4.245, 7.67, 8.174], [7.83, 5.786, 5.862], [4.971, 8.676, 10.372], [1.404, 4.589, 6.726], [6.049, 9.464, 18.878], [8.633, 2.045, 14.105], [8.938, 6.659, 6.717], [8.978, 0.225, 6.945], [8.926, 2.601, 15.602], [2.813, 1.052, 9.024], [0.679, 7.879, 10.581], [2.253, 2.247, 10.055], [1.221, 1.804, 11.254], [3.629, 6.118, 11.518], [8.669, 5.202, 12.975], [8.029, 9.513, 7.503], [2.277, 7.194, 19.475], [9.586, 1.47, 24.119], [4.338, 9.303, 23.018], [0.839, 7.864, 24.542], [6.087, 1.468, 24.119], [0.799, 8.504, 18.995], [9.586, 6.719, 24.118], [4.292, 9.519, 20.852], [2.588, 8.187, 22.725], [7.836, 9.306, 23.021], [2.587, 6.716, 24.115], [9.539, 9.704, 18.816], [0.834, 5.424, 24.484], [0.837, 4.053, 23.016], [9.455, 5.328, 20.363], [7.832, 5.426, 24.491], [2.626, 0.435, 20.356], [2.744, 9.663, 18.807], [7.838, 2.618, 24.545], [3.792, 7.665, 17.233], [6.087, 2.939, 22.73], [6.009, 7.001, 18.813], [7.838, 7.868, 24.545], [4.336, 7.864, 24.544], [7.836, 4.056, 23.019], [9.918, 2.583, 13.156], [8.643, 9.261, 12.883], [6.148, 0.43, 20.302], [4.351, 4.245, 20.926], [2.587, 2.936, 22.724], [4.335, 2.615, 24.543], [4.292, 8.161, 19.27], [7.832, 0.177, 24.494], [9.575, 0.217, 22.534], [2.843, 1.783, 18.743], [8.359, 7.59, 17.37], [0.839, 2.615, 24.543], [2.582, 0.212, 22.533], [2.702, 5.543, 20.465], [7.822, 9.528, 20.875], [4.4, 6.727, 20.696], [1.071, 3.116, 18.701], [1.041, 8.538, 16.938], [2.8, 4.348, 18.803], [2.159, 5.886, 15.905], [0.838, 9.303, 23.017], [9.586, 8.191, 22.73], [6.082, 0.216, 22.533], [0.834, 0.174, 24.486], [4.337, 4.054, 23.016], [2.584, 5.462, 22.532], [5.817, 4.32, 18.742], [0.885, 4.557, 20.832], [6.087, 6.716, 24.118], [6.081, 5.465, 22.532], [6.124, 5.566, 20.359], [0.865, 2.611, 16.894], [0.896, 9.579, 20.812], [4.337, 0.173, 24.489], [7.809, 6.707, 20.552], [6.088, 8.189, 22.73], [10.005, 7.096, 19.501], [9.575, 5.466, 22.532], [4.397, 2.936, 19.338], [9.512, 0.41, 20.427], [9.587, 2.94, 22.73], [2.587, 1.467, 24.116], [7.8, 8.166, 19.214], [4.337, 5.422, 24.488], [8.874, 8.142, 14.719], [7.772, 4.262, 20.883], [9.753, 4.112, 18.774], [4.362, 9.14, 15.142], [6.558, 8.898, 13.6], [0.096, 0.424, 15.848], [4.82, 5.385, 16.774], [1.388, 1.037, 13.996], [0.65, 1.577, 20.03], [7.383, 8.202, 15.865], [6.546, 6.546, 15.497], [0.216, 4.304, 15.085], [4.346, 0.366, 16.948], [7.675, 2.917, 17.83], [6.508, 6.257, 13.127], [2.451, 7.745, 15.858], [7.915, 1.463, 19.995], [5.69, 1.58, 18.577], [4.524, 2.626, 13.397], [4.396, 1.539, 20.795], [4.481, 10.086, 12.587]]}, "structure_after_r2SCAN": {"cell_angstrom": [10.5, 10.5, 30.0], "elements": "Si O O O O O O Si O Si O O Si O Si Si O O O O O O O Si O Si Si Si O Si O O Si O Si O O O Si Si O O O O O O Si Si O O O O O O Si Si O O O O O Si Si O O O O Si O Si O Si O Hf Hf O Hf Hf Hf O O Hf Hf O O Hf Hf O Hf O O O O O O O Hf O Hf Hf O O O Hf O O O O O O Hf O O Hf O O O Hf O O O Hf O O O Hf O Hf O O O O O O O Hf Hf O Hf Hf O O O O O O Sr Sr O O Te O Sr Sr Sr Sr Te O O O O O", "tags": "000101010101000101100110101010011100000101101001111000110010110010111110122221212221221211212122211112212211221111111222222112211121212112212111111111111111111111", "positions_angstrom": [[4.192, 7.309, 6.577], [10.113, 2.678, 7.253], [5.676, 0.878, 5.455], [5.52, 2.777, 15.759], [7.445, 2.252, 6.96], [3.716, 7.517, 12.264], [2.158, 2.069, 6.731], [3.915, 9.006, 11.532], [2.629, 6.923, 6.349], [1.272, 1.967, 12.891], [1.363, 6.406, 8.677], [0.052, 10.358, 10.063], [7.486, 5.762, 8.911], [6.693, 7.176, 8.798], [5.198, 10.013, 6.274], [8.941, 0.212, 9.986], [8.448, 8.192, 6.71], [7.623, 5.357, 10.454], [8.545, 7.442, 11.792], [10.499, 6.681, 6.31], [5.989, 3.708, 5.587], [3.601, 2.948, 10.864], [0.193, 9.424, 12.548], [3.377, 1.341, 7.527], [8.974, 0.322, 14.195], [1.363, 6.176, 7.049], [6.051, 2.218, 14.358], [5.959, 2.256, 6.337], [2.495, 9.612, 11.084], [1.162, 3.162, 7.413], [6.44, 9.789, 7.295], [10.19, 5.473, 10.656], [0.868, 9.379, 11.088], [7.568, 2.579, 13.984], [8.837, 1.728, 7.557], [5.156, 6.067, 6.217], [8.263, 9.516, 9.113], [6.666, 4.734, 7.957], [5.213, 7.354, 9.415], [0.941, 6.361, 10.209], [4.788, 8.552, 5.67], [4.204, 4.97, 12.541], [4.734, 6.081, 10.293], [4.737, 2.256, 7.437], [8.304, 0.113, 11.45], [1.644, 3.34, 8.968], [6.424, 5.077, 6.363], [5.403, 9.662, 13.958], [5.932, 0.596, 14.528], [2.373, 3.235, 13.174], [2.181, 5.711, 11.045], [8.926, 6.031, 8.228], [8.643, 1.626, 9.165], [3.774, 10.405, 6.943], [3.817, 3.364, 12.424], [8.854, 5.836, 11.506], [4.245, 7.67, 8.174], [7.83, 5.786, 5.862], [5.002, 8.664, 10.372], [1.404, 4.589, 6.726], [7.068, 8.871, 18.886], [9.057, 1.936, 14.275], [8.938, 6.659, 6.717], [8.978, 0.225, 6.945], [9.573, 2.316, 15.769], [2.813, 1.052, 9.024], [0.693, 7.875, 10.577], [2.336, 2.273, 10.034], [1.379, 1.792, 11.264], [3.645, 6.086, 11.497], [8.592, 5.1, 12.855], [8.029, 9.513, 7.503], [3.184, 6.647, 19.393], [10.58, 0.9, 24.051], [5.332, 8.733, 22.95], [1.833, 7.294, 24.475], [7.081, 0.898, 24.052], [1.779, 7.992, 18.86], [10.58, 6.149, 24.05], [5.248, 8.974, 20.769], [3.582, 7.616, 22.658], [8.83, 8.736, 22.954], [3.581, 6.146, 24.047], [10.525, 9.191, 18.717], [1.828, 4.853, 24.417], [1.831, 3.482, 22.949], [10.447, 4.824, 20.283], [8.826, 4.856, 24.424], [3.603, -0.152, 20.348], [3.65, 9.146, 18.742], [8.832, 2.048, 24.478], [4.735, 7.188, 17.126], [7.081, 2.368, 22.662], [6.995, 6.428, 18.712], [8.832, 7.297, 24.478], [5.33, 7.294, 24.476], [8.83, 3.486, 22.952], [10.273, 2.515, 13.276], [8.695, 9.214, 12.825], [7.095, -0.126, 20.233], [5.346, 3.729, 20.884], [3.581, 2.366, 22.657], [5.329, 2.045, 24.476], [5.291, 7.674, 19.131], [8.826, -0.394, 24.426], [10.569, -0.353, 22.467], [3.755, 1.288, 18.902], [9.108, 7.322, 17.152], [1.833, 2.044, 24.475], [3.576, -0.358, 22.465], [3.686, 5.029, 20.388], [8.844, 8.937, 20.819], [5.369, 6.213, 20.554], [2.039, 2.559, 18.8], [1.99, 8.103, 16.768], [3.79, 3.799, 18.768], [2.9, 5.36, 16.175], [1.832, 8.732, 22.95], [10.58, 7.62, 22.662], [7.076, -0.355, 22.466], [1.828, -0.397, 24.419], [5.331, 3.483, 22.949], [3.578, 4.892, 22.465], [6.8, 3.76, 18.72], [1.868, 3.995, 20.757], [7.081, 6.146, 24.051], [7.075, 4.895, 22.464], [7.098, 5.039, 20.288], [1.894, 1.846, 17.007], [1.854, 8.998, 20.745], [5.331, -0.397, 24.422], [8.792, 6.155, 20.484], [7.082, 7.619, 22.663], [10.901, 6.586, 19.306], [10.569, 4.896, 22.465], [5.393, 2.374, 19.349], [10.481, -0.191, 20.381], [10.581, 2.37, 22.662], [3.581, 0.897, 24.049], [8.809, 7.622, 19.132], [5.331, 4.852, 24.42], [9.205, 8.192, 14.659], [8.799, 3.708, 20.77], [10.791, 3.644, 18.66], [4.428, 9.168, 15.137], [6.681, 8.715, 13.615], [0.481, -0.442, 15.43], [5.667, 4.876, 16.847], [1.734, 0.895, 13.956], [1.558, 1.058, 20.097], [7.832, 7.95, 15.912], [7.067, 6.324, 15.42], [1.166, 3.632, 15.502], [4.328, 0.578, 16.636], [8.7, 2.376, 18.057], [6.558, 6.164, 13.092], [3.36, 7.152, 15.797], [8.875, 0.888, 20.011], [6.577, 1.0, 18.524], [5.061, 2.672, 13.141], [5.406, 0.995, 20.814], [4.591, 10.001, 12.589]]}, "run_times": ["melt and quench of 2 cells with the learned potential PET-MAD, 64 runs (162 atoms): 2,706 to 5,179 s each on 4 vCPUs (AMD EPYC, Intel Xeon).", "r²SCAN relaxation, 128 runs (162 atoms): 121 to 1,333 s each on 16 vCPUs (AMD EPYC, Intel Xeon).", "HSE06 single point, 4 runs (162 atoms): 609 to 1,243 s each on 16 vCPUs (AMD EPYC, Intel Xeon)."]}